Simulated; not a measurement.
{"formula": "Nb4InGaB2", "space_group": "P-6m2", "property": "electric field gradients and quadrupole couplings", "method": {"name": "r²SCAN", "program": "dft", "known_error": "In our tests on 74 crystals, 83 quadrupole couplings of various elements lay typically 10% from the measured ones, and within 25% four times in five, though small ones can be far off."}, "notes": ["The gradients are for atoms at rest. Vzz is the tensor's principal value of largest size. A coupling is the size of eQVzz/h, for the isotope's tabulated quadrupole moment Q (Stone, IAEA, INDC(NDS)-0833, 2021). A site's number counts its element's sites in the structure's order.", "Spin–orbit coupling is left out, which can move the gradients at and beside In. In our tests it moved some heavy elements' by next to nothing, and Bi's in Bi₂Se₃ by over half.", "At Nb1, Nb2, In and B, a coarser mesh of k-points may change the gradient by up to a quarter, or by 0.04 × 10²¹ V/m² where it is small."], "caution": "Some of these results are doubtful; see the notes after them.", "values": {"sites": {"Nb1": {"Vzz_1e21_V_per_m2": 3.27, "asymmetry": 0.0, "isotope": "93Nb", "quadrupole_coupling_size_MHz": 25.3, "highest_NQR_line_MHz": 4.22}, "Nb2": {"Vzz_1e21_V_per_m2": 5.22, "asymmetry": 0.0, "isotope": "93Nb", "quadrupole_coupling_size_MHz": 40.4, "highest_NQR_line_MHz": 6.73}, "In": {"Vzz_1e21_V_per_m2": -20.6, "asymmetry": 0.0, "isotope": "115In", "quadrupole_coupling_size_MHz": 385, "highest_NQR_line_MHz": 64.2}, "Ga": {"Vzz_1e21_V_per_m2": -13.8, "asymmetry": 0.0, "Vzz_axis": "along c", "isotope": "69Ga", "quadrupole_coupling_size_MHz": 57.1, "highest_NQR_line_MHz": 28.5}, "B": {"Vzz_1e21_V_per_m2": 0.03}}}, "structure": {"cell": {"a": 3.221, "c": 14.09}, "sites": [["Nb", "2g", 0, 0, 0.3482], ["Nb", "2h", "1/3", "2/3", 0.1709], ["In", "1a", 0, 0, 0], ["Ga", "1d", "1/3", "2/3", 0.5], ["B", "2i", "2/3", "1/3", 0.2592]], "relaxed_in": "r²SCAN", "starting_structure": "a calculated one from the Open Quantum Materials Database"}, "ground_state": {"method": "r²SCAN", "program": "dft", "energy_above_hull_meV_per_atom": 89, "magnetic_order": "none"}, "notes_on_the_results": {"notes": ["By Löwdin's projections, Ga's p orbital along the axis of Vzz holds 0.94 electrons, and the two across it 0.63 each on average. These counts move charge from anions to cations, so they compare only between sites with like neighbours, and to about 0.03 electron. In our tests such counts followed large changes of a gradient, but not always those of about 10%.", "At B the asymmetry comes out as 0.00, and 11B's coupling and highest NQR line as 0.033 and 0.016 MHz. Only Vzz is given as a value, and it shows only that the gradient is near zero, since in a metal so small a one may be mostly the k-mesh's noise."]}, "run_times": {"this_property": ["r²SCAN single point with electric field gradients (8 atoms, 3,750 k-points): 17 s on 16 vCPUs (AMD EPYC).", "r²SCAN single point with electric field gradients (8 atoms, 2,000 k-points): 27 s on 4 vCPUs (AMD EPYC).", "r²SCAN single point (8 atoms, 900 k-points): 23 s on 4 vCPUs (AMD EPYC).", "Together these used 7.9 vCPU-minutes."]}}